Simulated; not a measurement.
{"material": "amorphous Al₅₇B₃₅Si₈ oxide", "nominal_atomic_percent": {"Al": 22.44, "B": 13.78, "O": 60.63, "Si": 3.15}, "how_its_cells_were_made": "The learned potential PET-MAD-S 1.6 cooled 6 melts of about 100 atoms (starting temperature 3400 to 3900 K) at 92 to 110 K/ps, with its pressure corrected to DFT's, to 45% of their starting temperature, and then to 300 K in a few ps. VASP, in r²SCAN+rVV10 without spin, then relaxed each glass's atoms and volume at 0 K. Springs kept the hot anions from pairing. So fast a quench leaves more disorder than a real glass has, and the composition may really crystallise or unmix.", "cell": "Number 6 of 6. One cell's values scatter about the glass's.", "atoms_in_the_cell": {"Al": 23, "B": 13, "O": 62, "Si": 4}, "structure": {"method": "A learned potential's quench, last relaxed in r²SCAN+rVV10 by our DFT code.", "cubic_cell_side_angstrom": 10.525, "positions_angstrom": {"Al": [[9.13, 10.13, 2.21], [3.91, 8.92, 7.9], [4.99, 8.27, 2.14], [1.6, 0.27, 8.18], [4.78, 7.13, 10.02], [6.94, 0.27, 3.56], [1.76, 7.8, 9.01], [8.32, 3.07, 3.48], [10.02, 10.05, 5.24], [5.96, 4.26, 6.56], [7.93, 9.65, 7.64], [1.15, 1.0, 0.34], [6.04, 6.1, 4.35], [4.76, 9.9, 4.89], [4.33, 3.8, 4.51], [3.93, 9.77, 10.48], [3.07, 3.19, 7.38], [7.35, 1.29, 6.09], [7.28, 5.17, 9.51], [0.68, 1.79, 3.37], [7.29, 7.65, 0.57], [7.4, 1.87, 0.56], [2.86, 10.45, 2.88]], "B": [[9.62, 1.77, 9.05], [8.35, 3.35, 7.68], [9.43, 5.37, 3.78], [2.91, 3.7, 2.46], [7.48, 8.03, 3.43], [4.65, 4.32, 9.15], [6.45, 4.01, 1.39], [5.89, 0.51, 8.94], [9.23, 5.61, 1.29], [1.45, 1.34, 6.04], [1.62, 5.62, 7.34], [4.33, 5.37, 1.16], [3.4, 6.56, 4.17]], "O": [[0.65, 0.3, 6.4], [10.43, 5.02, 1.01], [4.44, 5.27, 10.15], [5.98, 0.58, 5.2], [1.37, 2.08, 4.94], [2.36, 1.57, 7.13], [8.72, 8.67, 0.96], [4.42, 3.34, 6.23], [0.0, 8.44, 5.08], [8.75, 5.62, 2.57], [3.56, 9.46, 1.69], [3.84, 3.29, 8.93], [3.32, 8.25, 9.76], [1.02, 6.48, 6.44], [3.79, 2.9, 3.14], [6.04, 4.34, 4.59], [4.64, 7.14, 3.79], [6.79, 3.79, 0.08], [7.13, 3.07, 2.15], [6.79, 7.61, 2.29], [9.27, 2.33, 7.83], [3.39, 5.27, 4.49], [10.18, 0.28, 3.61], [7.22, 8.13, 7.31], [1.87, 4.34, 7.04], [0.96, 2.72, 0.29], [5.55, 4.88, 1.86], [5.84, 6.11, 6.18], [5.53, 9.64, 3.3], [1.96, 6.18, 8.54], [0.41, 8.25, 9.91], [8.83, 9.58, 9.08], [10.32, 10.38, 0.83], [2.17, 9.14, 7.76], [8.12, 9.27, 3.52], [0.03, 6.08, 4.0], [9.85, 2.73, 2.47], [8.85, 1.93, 10.15], [4.83, 8.75, 6.26], [7.32, 3.02, 6.75], [8.94, 4.35, 4.49], [4.3, 6.81, 1.26], [5.76, 4.61, 8.34], [3.15, 10.35, 4.53], [2.47, 0.26, 9.93], [7.68, 0.63, 1.9], [7.4, 7.21, 4.48], [1.73, 0.96, 2.14], [2.3, 7.37, 4.25], [3.17, 4.68, 1.59], [0.25, 0.98, 9.09], [4.76, 7.36, 8.15], [8.44, 6.08, 0.3], [5.57, 8.75, 0.38], [4.73, 10.24, 8.8], [8.37, 4.52, 8.31], [8.56, 10.42, 6.2], [1.54, 3.5, 2.71], [6.1, 1.11, 10.12], [7.92, 1.65, 4.38], [6.77, 0.5, 7.85], [6.52, 6.74, 9.8]], "Si": [[0.83, 7.09, 4.98], [0.42, 3.59, 1.49], [5.82, 7.53, 6.94], [9.75, 9.21, 10.32]]}}, "density": {"method": "The volume that VASP's r²SCAN+rVV10 gave after the learned potential's quench.", "known_error": "It was 4% from the measured density (root mean square) in 45 oxide glasses and dense films.", "g_per_cm3": 2.66}, "thermal_conductivity": {"method": "Calculated by the harmonic theory of Allen and Feldman, in r²SCAN+rVV10 without spin, by our plane-wave PAW DFT code. That relaxed the cell's atoms again at its volume, to 0.003 eV/Å, and found its force constants by perturbation theory, at 500 eV and Γ. They were interpolated to 4×4×4 wavevectors, with the long-ranged forces of the Born charges. A mode's diffusivity sums its couplings to the others by the heat flux, and we gave that sum's delta function a Gaussian's standard deviation of 1.6 meV, which is four spacings of the lower half of the modes. The modes have Bose–Einstein statistics, and the structure is frozen at every temperature. Anharmonicity, the long free paths of sound waves, any electrons' heat and a film's interfaces are left out.", "known_error": "It usually reads low, and it failed its check on films. For about 55 bulk oxide glasses at room temperature, it gave a median 0.8 of the measured value, and 0.65 to 1.1 for eight in ten. About a quarter of those were measured as diffusivities, which we multiplied by our own heat capacities. For 19 oxide and nitride films the median was 0.8 too, but that range was 0.5 to 1.6, and it predicted the changes between one laboratory's films no better than assuming none. In–Zn and In–Ga–Zn oxides read 0.45 to 0.75, and no oxide of Hf or Zr could be checked. Other temperatures are nearly unchecked, and the cold values can be much lower still, as Si₃N₄'s was at 100 K.", "at_300_k_w_per_m_k": 0.982, "along_x_y_and_z_at_300_k_w_per_m_k": [0.978, 0.883, 1.09], "by_temperature_w_per_m_k": {"100 K": 0.409, "150 K": 0.616, "200 K": 0.775, "250 K": 0.893, "300 K": 0.982, "400 K": 1.1, "500 K": 1.17, "600 K": 1.22}}, "dielectric_response": {"method": "Perturbation theory in r²SCAN+rVV10 by our DFT code, on a shifted 2×2×2 mesh, with the ions' part from the harmonic modes at Γ. One soft mode can dominate that part in a cell.", "known_error": "These weren't themselves checked against measurements. In 356 oxide cells both constants were a median 2% above those of a method in VASP, whose static constant erred by about 25% against measured oxides. That one was 1.6 to 1.8 times too high for five of nine films with much La or Zr, and only 0.4 to 0.6 of the four highest measured constants, those of Nb₂O₅, SrTa₂O₆, LaLuO₃ and a bismuth borate.", "electronic_dielectric_constant": 2.52, "static_dielectric_constant": 6.15, "mean_born_charges_e": {"Al": 2.76, "B": 2.19, "O": -1.69, "Si": 3.21}}, "run_times": ["r²SCAN+rVV10 relaxation, perturbation theory with a field and Allen–Feldman sums in our DFT code (102 atoms): 336 s on 16 vCPUs (AMD EPYC)."]}